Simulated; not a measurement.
{"formula": "Ba2Pd6As3", "space_group": "P-62m", "property": "electric field gradients and quadrupole couplings", "method": {"name": "r²SCAN", "program": "dft", "known_error": "In our tests on 74 crystals, 83 quadrupole couplings of various elements lay typically 10% from the measured ones, and within 25% four times in five, though small ones can be far off."}, "notes": ["The gradients are for atoms at rest. Vzz is the tensor's principal value of largest size. A coupling is the size of eQVzz/h, for the isotope's tabulated quadrupole moment Q (Stone, IAEA, INDC(NDS)-0833, 2021). A site's number counts its element's sites in the structure's order."], "caution": "Some of these results are doubtful; see the notes after them.", "values": {"sites": {"Ba": {"Vzz_1e21_V_per_m2": 0.75, "asymmetry": 0.0, "isotope": "137Ba", "quadrupole_coupling_size_MHz": 4.3, "highest_NQR_line_MHz": 2.15}, "Pd1": {"Vzz_1e21_V_per_m2": null}, "Pd2": {"Vzz_1e21_V_per_m2": null}, "As": {"Vzz_1e21_V_per_m2": -5.94, "asymmetry": 0.31, "Vzz_axis": "at right angles to c", "isotope": "75As", "quadrupole_coupling_size_MHz": 44.7, "highest_NQR_line_MHz": 22.7}}}, "structure": {"cell": {"a": 7.658, "c": 4.494}, "sites": [["Ba", "2c", "1/3", "2/3", 0], ["Pd", "3f", 0.2034, 0, 0], ["Pd", "3g", 0.7121, 0, 0.5], ["As", "3g", 0.3544, 0, 0.5]], "relaxed_in": "r²SCAN", "starting_structure": "a calculated one from the Alexandria database"}, "ground_state": {"method": "r²SCAN", "program": "dft", "energy_above_hull_meV_per_atom": 52, "magnetic_order": "none"}, "notes_on_the_results": {"notes": ["In 10²¹ V/m², Vzz comes out as +6.1 (asymmetry 0.39) at Pd1 and +1.14 (asymmetry 0.28) at Pd2. That isn't given as a value, since it's what is left of large parts that cancel, on which our codes have disagreed.", "By Löwdin's projections, As's p orbital along the axis of Vzz holds 1.24 electrons, and the two across it 1.19 each on average. These counts move charge from anions to cations, so they compare only between sites with like neighbours, and to about 0.03 electron. In our tests an imbalance of under 0.2 electron followed the gradient poorly.", "At Ba, a coarser mesh of k-points may change the gradient by up to a quarter, or by 0.04 × 10²¹ V/m² where it is small."]}, "run_times": {"this_property": ["r²SCAN single point with electric field gradients (11 atoms, 1,134 k-points): 24 s on 16 vCPUs (AMD EPYC).", "r²SCAN single point with electric field gradients (11 atoms, 539 k-points): 37 s on 4 vCPUs (AMD EPYC).", "r²SCAN single point (11 atoms, 539 k-points): 48 s on 4 vCPUs (AMD EPYC).", "Together these used 12 vCPU-minutes."]}}